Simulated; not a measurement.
{"formula": "KH2PO4", "space_group": "Fdd2", "property": "infrared spectrum", "method": {"name": "r²SCAN, from the harmonic vibrations at Γ and the Born charges", "program": "dft", "known_error": "In our tests of r²SCAN on 200 measured infrared and Raman lines of 41 crystals, half of the frequencies were within 1.6% and nine in ten within 7%, soft ones worst, but no intensity was compared with a measurement."}, "notes": ["By symmetry, the optical modes are 11A2, seen in Raman spectra alone; and 10A1 + 12B1 + 12B2, seen in both Raman and infrared spectra.", "Only a few kinds of bond are examined in naming a mode's motion, so it may also stretch others.", "The lines are at their harmonic, transverse frequencies. Stability away from Γ wasn't calculated. Intensities are areas, averaged over directions and for a mole of the formula as it's written. A relative one has the largest as 100, and is null where symmetry forbids the line. Brackets give the direction of the field that is absorbed. Only the main shares of the kinetic energy are given.", "The remaining notes are on the crystal's structure and ground state.", "The gap in r²SCAN is typically 20 to 30% too narrow, by our tests."], "caution": "Some of these results are doubtful; see the notes after them.", "values": {"infrared_active_lines": 34, "strongest_line_cm-1": 2457, "its_intensity_km_per_mol": 3818, "total_intensity_km_per_mol": 11341, "highest_polar_longitudinal_frequency_cm-1": 2638, "lines": [{"frequency_cm-1": 95, "symmetry": "B1 (∥ a)", "relative_intensity": 0, "raman_active": true, "kinetic_energy": "O 90%", "motion": "turns H₂PO₄ groups"}, {"frequency_cm-1": 102, "symmetry": "B2 (∥ b)", "relative_intensity": 0, "raman_active": true, "kinetic_energy": "O 75%, K 15%", "motion": "turns H₂PO₄ groups"}, {"frequency_cm-1": 109, "symmetry": "A2", "relative_intensity": null, "raman_active": true, "kinetic_energy": "O 41%, K 37%, P 21%", "motion": "shifts H₂PO₄ groups"}, {"frequency_cm-1": 115, "symmetry": "B2 (∥ b)", "relative_intensity": 0, "raman_active": true, "kinetic_energy": "K 95%"}, {"frequency_cm-1": 118, "symmetry": "B1 (∥ a)", "relative_intensity": 0, "raman_active": true, "kinetic_energy": "K 95%"}, {"frequency_cm-1": 125, "symmetry": "B1 (∥ a)", "relative_intensity": 1, "raman_active": true, "kinetic_energy": "K 73%, O 19%"}, {"frequency_cm-1": 126, "symmetry": "B2 (∥ b)", "relative_intensity": 1, "raman_active": true, "kinetic_energy": "K 56%, O 34%"}, {"frequency_cm-1": 156, "symmetry": "A2", "relative_intensity": null, "raman_active": true, "kinetic_energy": "K 63%, O 27%"}, {"frequency_cm-1": 160, "symmetry": "A1 (∥ c)", "relative_intensity": 2, "raman_active": true, "kinetic_energy": "K 70%, O 22%"}, {"frequency_cm-1": 176, "symmetry": "B2 (∥ b)", "relative_intensity": 0, "raman_active": true, "kinetic_energy": "O 96%", "motion": "turns H₂PO₄ groups"}, {"frequency_cm-1": 201, "symmetry": "B1 (∥ a)", "relative_intensity": 1, "raman_active": true, "kinetic_energy": "O 58%, P 40%", "motion": "shifts H₂PO₄ groups"}, {"frequency_cm-1": 210, "symmetry": "A2", "relative_intensity": null, "raman_active": true, "kinetic_energy": "O 97%", "motion": "turns H₂PO₄ groups"}, {"frequency_cm-1": 216, "symmetry": "B1 (∥ a)", "relative_intensity": 2, "raman_active": true, "kinetic_energy": "O 95%", "motion": "turns H₂PO₄ groups"}, {"frequency_cm-1": 251, "symmetry": "A1 (∥ c)", "relative_intensity": 2, "raman_active": true, "kinetic_energy": "O 93%", "motion": "turns H₂PO₄ groups"}, {"frequency_cm-1": 265, "symmetry": "B2 (∥ b)", "relative_intensity": 4, "raman_active": true, "kinetic_energy": "O 76%, P 17%", "motion": "shifts H₂PO₄ groups"}, {"frequency_cm-1": 354, "symmetry": "A1 (∥ c)", "relative_intensity": 1, "raman_active": true, "kinetic_energy": "O 95%", "motion": "bends H₂PO₄ groups"}, {"frequency_cm-1": 358, "symmetry": "A2", "relative_intensity": null, "raman_active": true, "kinetic_energy": "O 98%", "motion": "bends H₂PO₄ groups"}, {"frequency_cm-1": 388, "symmetry": "A1 (∥ c)", "relative_intensity": 0, "raman_active": true, "kinetic_energy": "O 94%", "motion": "bends H₂PO₄ groups"}, {"frequency_cm-1": 470, "symmetry": "A2", "relative_intensity": null, "raman_active": true, "kinetic_energy": "O 92%", "motion": "bends H₂PO₄ groups"}, {"frequency_cm-1": 475, "symmetry": "B2 (∥ b)", "relative_intensity": 6, "raman_active": true, "kinetic_energy": "O 64%, P 30%", "motion": "bends H₂PO₄ groups"}, {"frequency_cm-1": 502, "symmetry": "A1 (∥ c)", "relative_intensity": 2, "raman_active": true, "kinetic_energy": "O 78%, P 21%", "motion": "bends H₂PO₄ groups"}, {"frequency_cm-1": 514, "symmetry": "B1 (∥ a)", "relative_intensity": 0, "raman_active": true, "kinetic_energy": "O 75%, P 21%", "motion": "bends H₂PO₄ groups"}, {"frequency_cm-1": 521, "symmetry": "B2 (∥ b)", "relative_intensity": 4, "raman_active": true, "kinetic_energy": "O 74%, P 22%", "motion": "bends H₂PO₄ groups"}, {"frequency_cm-1": 554, "symmetry": "A2", "relative_intensity": null, "raman_active": true, "kinetic_energy": "O 77%, P 20%", "motion": "bends H₂PO₄ groups"}, {"frequency_cm-1": 568, "symmetry": "B1 (∥ a)", "relative_intensity": 0, "raman_active": true, "kinetic_energy": "O 83%", "motion": "bends H₂PO₄ groups"}, {"frequency_cm-1": 860, "symmetry": "A2", "relative_intensity": null, "raman_active": true, "kinetic_energy": "O 88%", "motion": "stretches P–O symmetrically"}, {"frequency_cm-1": 894, "symmetry": "A1 (∥ c)", "relative_intensity": 2, "raman_active": true, "kinetic_energy": "O 89%", "motion": "stretches P–O symmetrically"}, {"frequency_cm-1": 923, "symmetry": "B2 (∥ b)", "relative_intensity": 9, "raman_active": true, "kinetic_energy": "O 57%, P 34%", "motion": "stretches P–O antisymmetrically"}, {"frequency_cm-1": 944, "symmetry": "B1 (∥ a)", "relative_intensity": 0, "raman_active": true, "kinetic_energy": "O 58%, P 39%", "motion": "stretches P–O antisymmetrically"}, {"frequency_cm-1": 987, "symmetry": "A1 (∥ c)", "relative_intensity": 6, "raman_active": true, "kinetic_energy": "O 47%, P 27%, H 26%", "motion": "stretches P–O symmetrically"}, {"frequency_cm-1": 1022, "symmetry": "A2", "relative_intensity": null, "raman_active": true, "kinetic_energy": "H 88%", "motion": "bends H₂PO₄ groups"}, {"frequency_cm-1": 1058, "symmetry": "A1 (∥ c)", "relative_intensity": 12, "raman_active": true, "kinetic_energy": "H 72%, O 23%", "motion": "bends H₂PO₄ groups"}, {"frequency_cm-1": 1065, "symmetry": "B2 (∥ b)", "relative_intensity": 4, "raman_active": true, "kinetic_energy": "H 86%", "motion": "bends H₂PO₄ groups"}, {"frequency_cm-1": 1065, "symmetry": "B1 (∥ a)", "relative_intensity": 3, "raman_active": true, "kinetic_energy": "H 93%", "motion": "bends H₂PO₄ groups"}, {"frequency_cm-1": 1084, "symmetry": "A2", "relative_intensity": null, "raman_active": true, "kinetic_energy": "O 62%, P 28%", "motion": "stretches P–O symmetrically"}, {"frequency_cm-1": 1119, "symmetry": "B1 (∥ a)", "relative_intensity": 24, "raman_active": true, "kinetic_energy": "O 52%, P 42%", "motion": "stretches P–O antisymmetrically"}, {"frequency_cm-1": 1129, "symmetry": "B2 (∥ b)", "relative_intensity": 0, "raman_active": true, "kinetic_energy": "O 55%, P 38%", "motion": "stretches P–O antisymmetrically"}, {"frequency_cm-1": 1310, "symmetry": "A1 (∥ c)", "relative_intensity": 2, "raman_active": true, "kinetic_energy": "H 95%", "motion": "bends H₂PO₄ groups"}, {"frequency_cm-1": 1313, "symmetry": "A2", "relative_intensity": null, "raman_active": true, "kinetic_energy": "H 95%", "motion": "bends H₂PO₄ groups"}, {"frequency_cm-1": 1333, "symmetry": "B1 (∥ a)", "relative_intensity": 7, "raman_active": true, "kinetic_energy": "H 88%", "motion": "bends H₂PO₄ groups"}, {"frequency_cm-1": 1339, "symmetry": "B2 (∥ b)", "relative_intensity": 3, "raman_active": true, "kinetic_energy": "H 90%", "motion": "bends H₂PO₄ groups"}, {"frequency_cm-1": 2456, "symmetry": "B1 (∥ a)", "relative_intensity": 93, "raman_active": true, "kinetic_energy": "H 92%", "motion": "stretches O–H"}, {"frequency_cm-1": 2457, "symmetry": "B2 (∥ b)", "relative_intensity": 100, "raman_active": true, "kinetic_energy": "H 91%", "motion": "stretches O–H"}, {"frequency_cm-1": 2460, "symmetry": "A1 (∥ c)", "relative_intensity": 7, "raman_active": true, "kinetic_energy": "H 91%", "motion": "stretches O–H"}, {"frequency_cm-1": 2609, "symmetry": "A2", "relative_intensity": null, "raman_active": true, "kinetic_energy": "H 93%", "motion": "stretches O–H"}]}, "structure": {"cell": {"a": 10.597, "b": 10.522, "c": 6.948}, "sites": [["K", "8a", 0, 0, 0], ["H", "16b", 0.0351, 0.184, 0.6171], ["P", "8a", 0, 0, 0.4805], ["O", "16b", 0.034, 0.3851, 0.1184], ["O", "16b", 0.1161, 0.0343, 0.3652]], "relaxed_in": "r²SCAN", "starting_structure": "a measured one from the Crystallography Open Database"}, "ground_state": {"method": "r²SCAN", "program": "dft", "energy_above_hull_meV_per_atom": 0, "magnetic_order": "none"}, "notes_on_the_results": {"notes": ["The second strongest line, at 2456 cm⁻¹, is 93% as strong as the strongest, so a small error could make them change places.", "The Born charges, as means over directions and each element's atoms, are 1.20 for K, 0.86 for H, 3.09 for P and −1.51 for O. A line's dipole needn't follow from the mean Born charges, since their principal values run from 0.26 to 2.03 for H and from −2.31 to −0.84 for O.", "A proton lies in a short hydrogen bond, which harmonic vibrations describe poorly."]}, "run_times": {"this_property": ["r²SCAN DFPT Γ-point phonons, permittivity and Born charges with their ground state (16 atoms, 45 k-points, further k-points of its own for the field's response): 27 s on 16 vCPUs (AMD EPYC)."]}}